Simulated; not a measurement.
{"property": "hyperfine couplings of a paramagnetic defect, as ESR and ENDOR would see them", "host": "crystalline InGaZnO₄, with Ga and Zn ordered in rows", "formula": "InGaZnO4", "defect": "Al on a site of Ga next to an interstitial O", "symbol": "Al_Ga–O_i", "charge": 1, "spin_S": "1/2", "method": "Every coupling is calculated by DFT, and not measured, in the plane-wave PAW program VASP 6.6.1 (a patched build), with the tensors as in Szász, Hornos, Marsman and Gali (Phys. Rev. B 88, 075202). Each is under its method's name: the screened hybrid HSE06; DD-PBE0, an unscreened hybrid with a share of 1/ε∞ = 0.247 of exact exchange (with ε∞ from r²SCAN in our DFT code); the meta-GGA r²SCAN; or the GGA PBEsol. With less exact exchange a trapped carrier tends to spread further. The cell has 168 sites, on r²SCAN's lattice from our DFT code, with the Γ point alone, a cutoff of 405 eV and the PAW files Al_GW, Ga_d_GW, In_d, O and Zn_GW. The starting structure and the spin came from an earlier search over sites, shapes and spins, in r²SCAN and HSE06 in our DFT code. HSE06 relaxed it at that spin, aiming at forces under 0.05 eV/Å. Each method was then made self-consistent at that one structure and spin, from HSE06's orbitals. The contact term includes VASP's perturbative term for the core's polarisation at O, which VASP finds with a GGA's potential in every method. It leaves out the frozen core's polarisation at Al, Ga and In. The calculation is scalar-relativistic, with no spin–orbit coupling, and so has no g shift and no orbital term. It has no vibrations either. Nuclear spins, moments and abundances are from EasySpin's table, after Stone (IAEA INDC(NDS)-0658 and 0650).", "lab_check": "For nuclei other than transition-metal guests' own, the method passed its check against 73 measured couplings of 45 centres: HSE06's median error in a coupling's size was 7%, with 65 within 30%. DD-PBE0's was 7%, r²SCAN's 10% and PBEsol's 19%. HSE06's median error in 16 measured quadrupole couplings' sizes was 8%, and 58 of 71 centres had the point group of their source's model. Signs weren't checked, and many of the measured values were read from abstracts or from others' tables. Another 8 measured centres have no finished calculation.", "known_error": "In tests in HSE06 on a few centres, the largest coupling of the atom with the most spin changed by up to 7% in a cell twice as large (5 centres, in SiC, AlN, Si₃N₄ and HfO₂), by up to 3% with a higher cutoff and finer grids (9 centres), and by under 1% when relaxed further (10). In the first two of those tests, weaker couplings changed by up to 11% and 6%. All of those were at the Γ point. For five more centres in smaller cells of InGaZnO₄, In₂O₃ and ZnO, three of them at a mean-value point, the higher cutoff and finer grids changed none by over 4%. In narrower gaps the spin reaches further, and the errors are larger: for Se⁺ in Si, in PBEsol, 512 sites on a mesh changed the nearest Si's coupling by about 20%, and a weaker one by over a factor of two. Each PAW file was tested on a few small radicals or free ions, against all-electron X2C in PySCF in the same functional, with the coupling's operator by our own code. Each isotope below has VASP's error in a for the worst test with s-like spin, and for the worst with pure p or d spin, whose a comes from polarisation alone, where there was such a test. Those errors are percentages of the all-electron HSE06 value, and a positive one lies on the side away from zero. With p or d spin, much of r²SCAN's and PBEsol's difference from HSE06 in a is this error in the core's treatment, so b and the atoms' spins compare the functionals more fairly. The field gradients weren't tested in that way. Quadrupole couplings of B, Zn, Ga, Ge and In may be somewhat off. Searching 61 defects again, with three times the random moves, found a lower state at 7 of their 183 stable charges (4%).", "definitions": "Couplings are for H = S·A·I, with the state's whole spin S, and include the sign of the isotope's magnetic moment. The isotropic part a is the contact term. The axial part b is half of the dipolar principal value of largest size, so an axial tensor has a + 2b along its axis and a − b across it. At g = 2, 28.0 MHz splits a line by 1 mT. Vzz is the electric field gradient's principal value of largest size, and η is |Vxx − Vyy|/|Vzz|. In the methods other than HSE06, b and Vzz are from the principal values whose axes lie nearest to HSE06's. An atom's spin is the net spin, in electrons, of all the space that is nearer to it than to any other atom, so a vacancy's is shared among its neighbours. The parts by angular momentum are those within its PAW sphere, which misses much of a diffuse orbital and can take in some of a neighbour's. Places are in Å from the defect's middle. They and the axes are in the Cartesian frame of the primitive cell below. A small v is a vacancy.", "notes": ["The quadrupole coupling of Al may be somewhat too small, through its PAW file."], "structure_in_HSE06": {"in_words": "One Al lies 0.43 Å from a 5-fold site of Ga, with 5 O at 1.81 to 1.95 Å. One O lies 0.72 Å from a 4-fold site of O, with 1 O at 1.31 Å and 2 In at 2.27 Å. Those two atoms are 2.53 Å apart. Of the host's other atoms, these have drawn apart: O–In from 2.21 to 3.02 Å.", "atoms_as_element_x_y_z_spin": ["O 0.58 0.34 -0.96 0.43", "Al -0.11 -0.07 1.44 0.00", "O -0.47 -0.27 -0.47 0.48", "O -1.68 -0.97 1.50 0.01", "O -0.11 1.74 1.27 0.00", "O 1.45 -0.96 1.27 0.00", "O -0.10 -0.06 3.27 0.00", "In 1.76 -1.01 -2.36 0.00", "In 0.00 2.04 -2.36 0.00", "O 1.68 0.97 -3.26 0.00", "O 3.25 -0.06 -1.11 0.03", "O 1.57 2.85 -1.10 0.03", "Ga -1.74 -1.00 3.55 0.00", "Zn -0.02 1.93 3.62 0.00", "Zn 1.66 -0.99 3.63 0.00"]}, "spin_on_all_atoms_by_element": {"HSE06": {"Al": 0.0, "Ga": 0.0, "In": 0.01, "O": 0.99, "Zn": 0.0}, "DD-PBE0": {"Al": 0.0, "Ga": 0.0, "In": 0.01, "O": 0.99, "Zn": 0.0}, "r²SCAN": {"Al": 0.0, "Ga": 0.0, "In": 0.01, "O": 0.99, "Zn": 0.0}, "PBEsol": {"Al": 0.0, "Ga": 0.0, "In": 0.01, "O": 0.98, "Zn": 0.01}}, "isotopes": {"¹⁷O": {"I": "5/2", "γ/2π_MHz/T": -5.774, "Q_barn": -0.0256, "natural_abundance_percent": 0.038, "tests_on_radicals": {"with s-like spin": {"all_electron_a_in_HSE06_MHz": -275, "VASP's_error_percent": {"HSE06": 3, "r²SCAN": 15, "PBEsol": 6}}, "with pure p spin": {"all_electron_a_in_HSE06_MHz": -58.8, "VASP's_error_percent": {"HSE06": 5, "r²SCAN": 69, "PBEsol": 19}}, "VASP's_error_in_b_in_HSE06_percent": 2}}, "²⁷Al": {"I": "5/2", "γ/2π_MHz/T": 11.103, "Q_barn": 0.1466, "natural_abundance_percent": 100.0, "tests_on_radicals": {"with s-like spin": {"all_electron_a_in_HSE06_MHz": 640, "VASP's_error_percent": {"HSE06": -1, "r²SCAN": -5, "PBEsol": 0}}, "with pure p spin": {"all_electron_a_in_HSE06_MHz": -118, "VASP's_error_percent": {"HSE06": 4, "r²SCAN": 11, "PBEsol": -4}}, "VASP's_error_in_b_in_HSE06_percent": 0}}, "¹¹⁵In": {"I": "9/2", "γ/2π_MHz/T": 9.386, "Q_barn": 0.77, "natural_abundance_percent": 95.71, "tests_on_radicals": {"with s-like spin": {"all_electron_a_in_HSE06_MHz": 3007, "VASP's_error_percent": {"HSE06": -3, "r²SCAN": 0, "PBEsol": 1}}, "with pure p spin": {"all_electron_a_in_HSE06_MHz": -489, "VASP's_error_percent": {"HSE06": -3, "r²SCAN": 2, "PBEsol": -2}}, "VASP's_error_in_b_in_HSE06_percent": 0}}, "⁶⁹Ga": {"I": "3/2", "γ/2π_MHz/T": 10.248, "Q_barn": 0.171, "natural_abundance_percent": 60.108, "tests_on_radicals": {"with s-like spin": {"all_electron_a_in_HSE06_MHz": 1783, "VASP's_error_percent": {"HSE06": -1, "r²SCAN": -3, "PBEsol": 0}}, "with pure p spin": {"all_electron_a_in_HSE06_MHz": -310, "VASP's_error_percent": {"HSE06": 22, "r²SCAN": 31, "PBEsol": 5}}, "VASP's_error_in_b_in_HSE06_percent": -2}}}, "about_the_shells": "No symmetry was imposed on the runs. The approximate point group has those of the crystal's operations that keep the nearby atoms within 0.07 Å (0.2 Å in a flexible network, if its bonds match), and the main spins and their couplings within 15%, in HSE06 or on a mesh if one was run. Spins and tensors are averaged over it, since the supercell and its k-point often have less symmetry than the defect. Where they split like nuclei by more than that, the group found is too low. A shell is the nuclei of one element that lie about as far from the defect's middle and whose principal values match within about 5% of the largest, by symmetry or by chance. Its values are their mean, and its place, neighbours and axis are those of one of them. Only the defect's own atoms, those with the most spin and the most strongly coupled are given, and none that lies nearly as close to the defect's image in the next cell. The values are for one frozen structure, whose spin can be gathered on fewer atoms than ESR finds. A real centre that hops or tunnels between like distortions shows their average, and one on another of the host's sites may differ.", "approximate_point_group": "Cs", "shells": [{"nucleus": "¹⁷O", "count": 1, "role": "the defect's own and the one with the most spin in HSE06", "place_Å": "-0.47 -0.27 -0.47", "neighbours": "1 O at 1.31 Å, 1 Al at 1.95 Å and 1 In at 2.36 Å", "spin_on_each_atom": {"HSE06": 0.478, "DD-PBE0": 0.479, "r²SCAN": 0.436, "PBEsol": 0.399}, "spin_in_its_sphere_in_HSE06": {"s": 0.008, "p": 0.396}, "isotropic_a_MHz": {"HSE06": -41.7, "DD-PBE0": -41.0, "r²SCAN": -57.4, "PBEsol": -16.7}, "core's_part_of_a_in_HSE06_MHz": 69.5, "axial_b_MHz": {"HSE06": -84.2, "DD-PBE0": -84.3, "r²SCAN": -76.7, "PBEsol": -67.3}, "principal_values_in_HSE06_MHz": [-210, 43.8, 41.1], "axis_of_b_in_HSE06": "-0.50 0.87 0.00", "quadrupole_coupling_eQVzz/h_MHz": {"HSE06": -13.1, "DD-PBE0": -13.1, "r²SCAN": -13.5, "PBEsol": -13.2}, "η_in_HSE06": 0.91}, {"nucleus": "¹⁷O", "count": 1, "role": "the defect's own", "place_Å": "0.58 0.34 -0.96", "from_the_nearest_atom_with_the_most_spin_Å": 1.31, "neighbours": "1 O at 1.31 Å and 2 In at 2.27 Å", "spin_on_each_atom": {"HSE06": 0.426, "DD-PBE0": 0.426, "r²SCAN": 0.398, "PBEsol": 0.361}, "spin_in_its_sphere_in_HSE06": {"s": 0.007, "p": 0.359}, "isotropic_a_MHz": {"HSE06": -34.4, "DD-PBE0": -33.7, "r²SCAN": -54.8, "PBEsol": -15.7}, "core's_part_of_a_in_HSE06_MHz": 62.8, "axial_b_MHz": {"HSE06": -77.1, "DD-PBE0": -77.2, "r²SCAN": -72.4, "PBEsol": -63.0}, "principal_values_in_HSE06_MHz": [-189, 44.4, 41.0], "axis_of_b_in_HSE06": "-0.50 0.87 0.00", "quadrupole_coupling_eQVzz/h_MHz": {"HSE06": 16.0, "DD-PBE0": 16.0, "r²SCAN": 15.5, "PBEsol": 14.4}, "η_in_HSE06": 0.75}, {"nucleus": "²⁷Al", "count": 1, "role": "the defect's own", "place_Å": "-0.11 -0.07 1.44", "from_the_nearest_atom_with_the_most_spin_Å": 1.95, "neighbours": "5 O at 1.81 to 1.95 Å", "spin_on_each_atom": {"HSE06": -0.002, "DD-PBE0": -0.002, "r²SCAN": -0.002, "PBEsol": -0.001}, "spin_in_its_sphere_in_HSE06": {"s": -0.001, "p": -0.002}, "isotropic_a_MHz": {"HSE06": -6.17, "DD-PBE0": -6.13, "r²SCAN": -6.97, "PBEsol": -6.03}, "axial_b_MHz": {"HSE06": 0.99, "DD-PBE0": 0.99, "r²SCAN": 0.85, "PBEsol": 0.82}, "principal_values_in_HSE06_MHz": [-7.34, -6.98, -4.19], "axis_of_b_in_HSE06": "0.03 0.01 1.00", "quadrupole_coupling_eQVzz/h_MHz": {"HSE06": 1.81, "DD-PBE0": 1.82, "r²SCAN": 1.45, "PBEsol": 0.84}, "η_in_HSE06": 0.18}, {"nucleus": "¹¹⁵In", "count": 2, "place_Å": "1.76 -1.01 -2.36", "from_the_nearest_atom_with_the_most_spin_Å": 3.01, "neighbours": "6 O at 2.09 to 2.27 Å", "spin_on_each_atom": {"HSE06": 0.004, "DD-PBE0": 0.004, "r²SCAN": 0.004, "PBEsol": 0.006}, "spin_in_its_sphere_in_HSE06": {"s": -0.003, "d": 0.007}, "isotropic_a_MHz": {"HSE06": -70.2, "DD-PBE0": -68.5, "r²SCAN": -83.7, "PBEsol": -48.4}, "axial_b_MHz": {"HSE06": 6.24, "DD-PBE0": 6.3, "r²SCAN": 5.56, "PBEsol": 5.98}, "principal_values_in_HSE06_MHz": [-77.5, -75.3, -57.7], "axis_of_b_in_HSE06": "0.65 -0.43 -0.63", "quadrupole_coupling_eQVzz/h_MHz": {"HSE06": 187, "DD-PBE0": 187, "r²SCAN": 177, "PBEsol": 176}, "η_in_HSE06": 0.69}, {"nucleus": "¹⁷O", "count": 2, "place_Å": "1.57 2.85 -1.10", "from_the_nearest_atom_with_the_most_spin_Å": 3.77, "neighbours": "1 Zn at 2.00 Å and 3 In at 2.15 to 2.18 Å", "spin_on_each_atom": {"HSE06": 0.027, "DD-PBE0": 0.027, "r²SCAN": 0.041, "PBEsol": 0.049}, "spin_in_its_sphere_in_HSE06": {"s": 0.001, "p": 0.025}, "isotropic_a_MHz": {"HSE06": -5.32, "DD-PBE0": -5.28, "r²SCAN": -7.03, "PBEsol": -3.75}, "core's_part_of_a_in_HSE06_MHz": 4.0, "axial_b_MHz": {"HSE06": -4.86, "DD-PBE0": -4.81, "r²SCAN": -7.08, "PBEsol": -7.87}, "principal_values_in_HSE06_MHz": [-15.0, -0.51, -0.42], "axis_of_b_in_HSE06": "0.68 0.73 0.12", "quadrupole_coupling_eQVzz/h_MHz": {"HSE06": 0.81, "DD-PBE0": 0.81, "r²SCAN": 0.76, "PBEsol": 0.67}, "η_in_HSE06": 0.67}, {"nucleus": "¹¹⁵In", "count": 1, "place_Å": "-1.82 -1.05 -2.24", "from_the_nearest_atom_with_the_most_spin_Å": 2.36, "neighbours": "6 O at 2.13 to 2.36 Å", "spin_on_each_atom": {"HSE06": -0.001, "DD-PBE0": -0.001, "r²SCAN": -0.002, "PBEsol": -0.001}, "spin_in_its_sphere_in_HSE06": {"s": -0.001, "p": -0.002}, "isotropic_a_MHz": {"HSE06": -12.8, "DD-PBE0": -12.4, "r²SCAN": -16.8, "PBEsol": -17.1}, "axial_b_MHz": {"HSE06": -0.58, "DD-PBE0": -0.57, "r²SCAN": -0.76, "PBEsol": -0.58}, "principal_values_in_HSE06_MHz": [-13.9, -12.2, -12.1], "axis_of_b_in_HSE06": "0.38 0.22 0.90", "quadrupole_coupling_eQVzz/h_MHz": {"HSE06": 214, "DD-PBE0": 214, "r²SCAN": 200, "PBEsol": 197}, "η_in_HSE06": 0.35}, {"nucleus": "¹¹⁵In", "count": 1, "place_Å": "3.30 1.91 -2.03", "from_the_nearest_atom_with_the_most_spin_Å": 4.62, "neighbours": "6 O at 2.16 to 2.24 Å", "spin_on_each_atom": {"HSE06": -0.001, "DD-PBE0": -0.001, "r²SCAN": -0.001, "PBEsol": -0.001}, "isotropic_a_MHz": {"HSE06": -10.6, "DD-PBE0": -10.3, "r²SCAN": -18.4, "PBEsol": -21.0}, "axial_b_MHz": {"HSE06": 0.2, "DD-PBE0": 0.2, "r²SCAN": 0.2, "PBEsol": 0.0}, "principal_values_in_HSE06_MHz": [-11.0, -10.7, -10.3], "axis_of_b_in_HSE06": "0.87 0.50 0.02", "quadrupole_coupling_eQVzz/h_MHz": {"HSE06": 186, "DD-PBE0": 186, "r²SCAN": 176, "PBEsol": 180}, "η_in_HSE06": 0.53}, {"nucleus": "⁶⁹Ga", "count": 1, "place_Å": "-1.74 -1.00 3.55", "from_the_nearest_atom_with_the_most_spin_Å": 4.28, "neighbours": "5 O at 1.89 to 2.06 Å", "spin_on_each_atom": {"HSE06": 0.0, "DD-PBE0": 0.0, "r²SCAN": 0.0, "PBEsol": 0.0}, "isotropic_a_MHz": {"HSE06": -1.28, "DD-PBE0": -1.29, "r²SCAN": -2.55, "PBEsol": -3.51}, "axial_b_MHz": {"HSE06": 0.15, "DD-PBE0": 0.15, "r²SCAN": 0.14, "PBEsol": 0.13}, "principal_values_in_HSE06_MHz": [-1.45, -1.42, -0.99], "axis_of_b_in_HSE06": "-0.51 -0.29 0.81", "quadrupole_coupling_eQVzz/h_MHz": {"HSE06": 14.2, "DD-PBE0": 14.2, "r²SCAN": 14.0, "PBEsol": 14.4}, "η_in_HSE06": 0.05}], "agreement_between_methods": {"about": "Each is against HSE06. The overlap is 1 − Σ|s − s′|/Σ(|s| + |s′|) over all atoms, and is 1 where their spins are the same. The counts and the mean are over the shells above that have a principal value of 5 MHz or more in HSE06, and the mean is of the changes' sizes, in the principal value whose axis lies nearest to that of HSE06's largest. DD-PBE0 has nearly HSE06's share of exact exchange in this host, so their agreement is little test.", "DD-PBE0": {"overlap_of_the_atoms'_spins": 1.0, "shells_with_the_same_sign_of_a": "7 of 7", "same_strongest_shell": true, "mean_change_in_the_largest_principal_value_percent": 1}, "r²SCAN": {"overlap_of_the_atoms'_spins": 0.93, "shells_with_the_same_sign_of_a": "7 of 7", "same_strongest_shell": true, "mean_change_in_the_largest_principal_value_percent": 25}, "PBEsol": {"overlap_of_the_atoms'_spins": 0.86, "shells_with_the_same_sign_of_a": "7 of 7", "same_strongest_shell": true, "mean_change_in_the_largest_principal_value_percent": 34}}, "host_crystal": {"space_group": "P2/m", "primitive_cell_Å": ["6.6346 0.0248 0.0275", "-1.6479 2.8543 0.0000", "1.6985 0.9806 8.6074"], "supercell_matrix": [[-2, -3, 1], [0, 3, -1], [-1, -3, -1]], "nearest_image_Å": 13.2}, "run_times": ["a rough start in PBEsol or PBEsol+U, an HSE06 relaxation, and the couplings in HSE06 and then in the three other methods, in VASP (169 atoms): 11,695 s on 32 vCPUs (AMD EPYC)."]}